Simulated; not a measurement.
{"formula": "Ba8Bi4O17", "space_group": "P1", "property": "large polarons", "method": {"name": "r²SCAN, by Fröhlich's model and Feynman's solution of it, from the band masses, the Born charges and the vibrations at Γ", "program": "dft", "known_error": "In our tests on six simple semiconductors and halides, the electrons' coupling lay within 20% of the value that follows from measurements in five (listed by Devreese, arXiv:cond-mat/0004497) and was half of it in CuCl (whose measured phonon we took from memory), and holes, edges of d or f bands and compounds of Pb, Bi or Po weren't tested."}, "notes": ["Spin–orbit coupling is left out. Where an edge is made of the levels of Bi, other than s levels, it can change that carrier's mass severalfold, and the other values change with the mass.", "Masses are in electron masses, at the polar phonons' energy from each band edge, and α is the Fröhlich coupling. The model leaves out short-range forces, which can trap a carrier whatever its α.", "Here k is in the reciprocal vectors of the cell that is given.", "The remaining notes are on the crystal's structure and ground state.", "The gap in r²SCAN is typically 20 to 30% too narrow, by our tests."], "caution": "Some of these results are doubtful; see the notes after them.", "structure": {"cell": {"a": 6.281, "b": 6.312, "c": 14.055, "alpha": 102.6, "beta": 102.38, "gamma": 90.25}, "sites": [["Ba", "1a", 0, 0, 0], ["Ba", "1a", 0.0845, 0.6147, 0.1698], ["Ba", "1a", 0.1819, 0.2287, 0.321], ["Ba", "1a", 0.3598, 0.3812, 0.6905], ["Ba", "1a", 0.5073, 0.495, 0.0008], ["Ba", "1a", 0.6472, 0.7251, 0.3207], ["Ba", "1a", 0.7621, 0.3086, 0.4933], ["Ba", "1a", 0.8612, 0.9127, 0.6879], ["Bi", "1a", 0.2684, 0.805, 0.5044], ["Bi", "1a", 0.428, 0.9435, 0.8431], ["Bi", "1a", 0.5946, 0.1034, 0.1624], ["Bi", "1a", 0.9259, 0.4489, 0.8368], ["O", "1a", -0.0025, 0.5995, 0.4333], ["O", "1a", 0.0754, 0.0514, 0.5573], ["O", "1a", 0.0698, 0.5409, 0.987], ["O", "1a", 0.13, 0.6917, 0.8062], ["O", "1a", 0.1727, 0.2149, 0.8156], ["O", "1a", 0.3296, 0.9337, 0.1832], ["O", "1a", 0.4195, 0.3858, 0.1864], ["O", "1a", 0.4231, 0.7881, 0.6467], ["O", "1a", 0.4311, 0.0451, -0.0017], ["O", "1a", 0.4246, 0.0112, 0.4426], ["O", "1a", 0.4478, 0.5578, 0.4385], ["O", "1a", 0.6736, 0.6756, 0.8588], ["O", "1a", 0.7157, 0.1924, 0.8548], ["O", "1a", 0.7522, 0.8179, 0.1253], ["O", "1a", 0.7617, 0.1308, 0.3125], ["O", "1a", 0.783, 0.3551, 0.6841], ["O", "1a", 0.8417, 0.2823, 0.1337]], "relaxed_in": "r²SCAN", "starting_structure": "a calculated one from the Alexandria database"}, "values": {"electron_frohlich_coupling": 3.08, "electron_polaron_binding_meV": 140, "electron_polaron_mass_m_e": 1.8, "hole_frohlich_coupling": 3.32, "hole_polaron_binding_meV": 152, "hole_polaron_mass_m_e": 2.4, "mean_longitudinal_polar_phonon_meV": 44}, "ground_state": {"method": "r²SCAN", "program": "dft", "energy_above_hull_meV_per_atom": 12, "magnetic_order": "none"}, "notes_on_the_results": {"notes": ["ε∞ is 4.78 and ε₀ is 25.0, and 1/ε∞ − 1/ε₀, as a mean over directions, is 0.169. The longitudinal polar modes that screen most lie between 19 and 73 meV. One mean stands for them only roughly.", "Electrons, at the zone-boundary point k = (0.5, 0, −0.5): the conductivity mass is 0.62, and α uses ⟨√m⟩² = 0.96. Summed over the polar modes, α is 3.08, and with a mean phonon of 44 meV the length √(ħ/2mω) is 9.5 Å. The polaron is bound by 140 meV, and its mass is 1.8. With the band's anisotropy, the coupling adds to the polaron's mass, to first order, as α = 4.51 would in a round band. By direction and band, the masses run from about 0.35 to 160 or more, so one mass stands for them only roughly. Another valley at the zone-boundary point k = (0, 0.5, 0), 0.07 eV further from the gap, is left out.", "Holes, at the zone-boundary point k = (0.5, −0.5, 0): the conductivity mass is 0.85, and α uses ⟨√m⟩² = 1.1. Summed over the polar modes, α is 3.32, and with a mean phonon of 44 meV the length √(ħ/2mω) is 8.8 Å. The polaron is bound by 152 meV, and its mass is 2.4. With the band's anisotropy, the coupling adds to the polaron's mass, to first order, as α = 4.44 would in a round band. By direction and band, the masses run from about 0.55 to 21 or more, so one mass stands for them only roughly.", "Each band within 0.12 eV of an edge is calculated out to 0.4 Å⁻¹ from it, and interpolated smoothly between the calculated directions. The conductivity mass is from the carriers' mean squared speed in those bands, by Boltzmann's weights. Their kT is set to two fifths of the phonons' energy, so that a parabolic band's current would be carried at that energy.", "For the coupling and the range of masses, a band is taken as a parabola in each direction, which understates α and the polaron's mass where it flattens further out. Where it doesn't reach the phonons' energy, the parabola is fitted where it comes nearest to that, and is rough. In the coupling, a split-off band counts by its Boltzmann factor at 300 K, or is left out if it's over 0.04 eV away and flat in some direction. A polaron's mass is the conductivity mass times the factor that Feynman's whole solution gives for the ellipsoid that best fits its band.", "With so narrow a calculated gap, ε∞ and a light band's mass can be far off, and the polarons' values with them."]}, "run_times": {"this_property": ["r²SCAN DFPT Γ-point phonons, permittivity and Born charges with their ground state (29 atoms, 32 k-points, further k-points of its own for the field's response): 8.9 min on 16 vCPUs (AMD EPYC).", "r²SCAN single point with band energies, 5 runs (29 atoms, 24 k-points): from 22 s (bands at 7 k-points) to 3.0 min (bands at 189 k-points) on 16 vCPUs (Intel Xeon), summing to 7.3 min.", "r²SCAN single point with band energies (29 atoms, 24 k-points, bands at 380 k-points): 2.7 min on 16 vCPUs (Intel Xeon).", "Together these used 5.1 vCPU-hours."]}}